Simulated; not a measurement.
{"formula": "HfO2", "space_group": "Pnma", "property": "point defect", "of": {"defect": "Eu on Hf's site"}, "method": {"name": "r²SCAN supercell at one k-point, searched from several starting structures in PBEsol, corrected for its size, and set against HSE06's band edges", "program": "VASP 6.6.1, with our DFT code for the band edges and the permittivity, and pydefect 0.10.1 for the correction", "known_error": "Levels of a 4f shell weren't checked against measurement, but in r²SCAN Eu's lay 1.1 and 2.9 eV nearer the valence band, in two crystals, than an empirical model of spectra puts them; formation energies were 0.5 eV off for Schottky and Frenkel pairs, nearly all in halides, and a like calculation of neutral oxygen vacancies was 0.8 eV off."}, "notes": ["Charges from +1 to −3 were calculated, in a supercell of 96 atoms whose images lie 10.8 Å apart. There, at one mean-value k-point, away from Γ, VASP relaxed 17 defect structures with PBEsol, and then, with r²SCAN, the best at each charge that the defect held. A relaxation stops, often at its first step in the second functional, once it is predicted to gain under 4 meV more in the first or 8 meV in the second, and that gain is counted. One that runs out of steps may have up to 50 meV left. The size correction (after Kumagai and Oba) uses a static permittivity of 25 to 27 by axis.", "Where Eu has a partly filled d or f shell, its levels are less sure, since r²SCAN misplaces such a shell. Spin–orbit coupling is left out, though it is strong in the f shell of Eu.", "Each charge's spin was set by Hund's rule. Only the nearest neighbours are listed, so longer bonds may be left out. HSE06 often makes so wide a gap too narrow, by a few tenths of an eV or, in the widest, by over 2 eV, so levels may lie further from one edge or both than is given, and one just inside the true gap may be missed. The edges' error also passes into the formation energies of charged states, and of those with a shallow or localised carrier.", "The remaining notes are on the crystal's structure and ground state.", "The gap in r²SCAN is typically 20 to 30% too narrow, by our tests."], "caution": "Some of these results are doubtful; see the notes after them.", "structure": {"cell": {"a": 5.541, "b": 3.317, "c": 6.468}, "sites": [["Hf", "4c", 0.2479, 0.25, 0.109], ["O", "4c", 0.3602, 0.25, 0.4244], ["O", "4c", 0.4775, 0.25, 0.8404]], "relaxed_in": "r²SCAN", "starting_structure": "a calculated one from the Materials Project"}, "values": {"host_band_gap_eV": 4.98, "stable_charges": [0, -1, -2], "transition_levels": [{"charges": "0/-1", "above_valence_band_eV": 0.94, "below_conduction_band_eV": 4.04}, {"charges": "-1/-2", "above_valence_band_eV": 3.89, "below_conduction_band_eV": 1.09}], "formation_energy_with_fermi_level_at_valence_band_top_eV": {"0": 2.51, "-1": 3.44, "-2": 7.34, "-3": 12.61}, "formation_energy_with_fermi_level_in_mid_gap_eV": 0.96, "growth_for_these_energies": {"favours_the_defect": "most", "chemical_potentials_from_elements_at_0_K_eV": {"Eu": -6.86, "Hf": -8.86}, "in_equilibrium_with": ["O₂ gas at 1000 K and 1 bar", "solid Eu₂Hf₂O₇ from the Materials Project"]}, "unpaired_electrons": {"0": 5, "-1": 6, "-2": 7}, "capture_of_a_carrier": {"charge_before": -2, "captures": "hole", "zero_phonon_line_eV": 3.89, "relaxation_energy_eV": 0.58, "mean_phonon_energy_meV": 69, "huang_rhys_factor": 8.5, "classical_barrier_to_nonradiative_capture_eV": 4.73, "emission_peak_if_radiative_eV": 3.31, "emission_width_at_300_K_eV": 0.5}}, "ground_state": {"method": "r²SCAN", "program": "our DFT code", "energy_above_hull_meV_per_atom": 116, "magnetic_order": "none"}, "notes_on_the_results": {"notes": ["Aligned by the mean electrostatic potential, HSE06's valence-band top lies 0.70 eV below r²SCAN's, and its conduction-band bottom 0.35 eV above r²SCAN's, whose gap is 3.93 eV with the supercell's settings. These values leave out spin–orbit coupling, which narrows the ground state's gap by 0.05 eV. Unless it is said below, a deep level stays put while those edges move, so its depth changes by that edge's shift.", "At a charge of −1, with six unpaired electrons and 98% of the atoms' spin on one Eu, it has 9 O at 2.26 to 2.62 Å, where Hf had 9 O at 2.13 to 2.56 Å. At a charge of −2, with seven unpaired electrons and 94% of the atoms' spin on one Eu, it has 9 O at 2.28 to 2.60 Å, where Hf had 9 O at 2.13 to 2.56 Å. At a charge of 0, with five unpaired electrons and 85% of the atoms' spin on one Eu, it has 9 O at 2.25 to 2.59 Å, where Hf had 9 O at 2.13 to 2.56 Å.", "At a charge of −2 the defect can capture a hole from the valence-band top, which frees 3.89 eV. The atoms then move, by 1.2 amu^½ Å in mass-weighted distance, and give 0.58 eV to phonons, so the emission peaks at 3.31 eV. Of that relaxation, 0.31 eV is the correction for the cell's size, mostly for the ions' polarisation beyond it. The motion and its forces are only those within the cell. By the forces that set off that motion, the phonons' mean energy is 69 meV, and so the Huang–Rhys factor is 8.5. That makes the band 0.47 eV wide at half its height in the cold, and 0.50 eV at 300 K. The two states' parabolas cross 4.7 eV up, which is the classical barrier to capture without light. Any error in HSE06's gap passes into these energies. Stiff modes rule the phonons' mean energy, so the Huang–Rhys factor is a lower bound. This isn't the light of a transition within Eu's own d or f shells, which wasn't calculated. The hole is taken from its band's edge, though by this method it first traps itself in this crystal, by 0.35 eV, which would lower the zero-phonon line by as much. In our tests in GaN, this method's emission peaks were 0.15 to 0.9 eV too low.", "O₂ is taken as no richer than at 1000 K and 1 bar, and all else is at 0 K. With the Fermi level less than 1.53 eV below the conduction-band bottom its energy is below zero, so it would form until it had pushed the Fermi level back.", "The remaining notes are on the crystal's structure and ground state.", "The crystal lies 116 meV per atom above another structure of this formula, a measured one (COD 1528988) in space group P2_1/c."]}, "run_times": {"this_property": ["Our DFT code, r²SCAN single point (12 atoms, 72 k-points): 4 s on 4 vCPUs (Intel Xeon 6975P-C).", "Our DFT code, HSE06 single point (12 atoms, 54 k-points): 21 s on 16 vCPUs (AMD EPYC).", "Our DFT code, r²SCAN single point with band energies (12 atoms, 250 k-points, bands at 4 k-points): 8 s on 4 vCPUs (AMD EPYC 9R45).", "Our DFT code, r²SCAN DFPT Γ-point phonons, permittivity and Born charges with their ground state (12 atoms, 72 k-points, further k-points of its own for the field's response): 21 s on 16 vCPUs (AMD EPYC).", "pydefect, finite-size charge corrections, 20 runs: 1 to 3 s each on 4 vCPUs, summing to 42 s.", "Its runs, timed or not, include those on the perfect crystal, and any on an element, but not those behind its hull of competing phases."]}}